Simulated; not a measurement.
{"formula": "CdC10N2H8Br2", "space_group": "Cmmm", "property": "dielectric response", "method": {"name": "r²SCAN perturbation theory for the field, and r²SCAN+rVV10 finite displacements for the vibrations, at 0 K", "program": "dft", "known_error": "In our tests against measurements, in r²SCAN, electronic permittivities of main-group and closed-shell compounds were typically 4% too high (65 crystals), but no tested crystal was molecular or hydrogen-bonded."}, "notes": ["Harmonic stretches of bonds to H lie several per cent above the real ones.", "The indices and the reflectance, at normal incidence, hold well below the gap and above the vibrations, and the polarisability is by Clausius and Mossotti's relation. A single permittivity is a mean over directions, and the single index and the reflectance follow from the mean electronic permittivity. The principal indices are listed lowest first, and the birefringence is their spread.", "Tensors have x along a and y in the plane of a and b, and a Born tensor is that of the atom at its site's listed position, with a row for each direction of the field. An element's sites are numbered in the structure's order.", "The listed frequencies are harmonic, at Γ and transverse, with each degenerate set given once, and a negative one is imaginary. Stability away from Γ wasn't calculated.", "The remaining notes are on the crystal's structure and ground state.", "The gap in r²SCAN+rVV10 is typically 20 to 30% too narrow, by our tests."], "values": {"static_permittivity": null, "electronic_permittivity": 3.26, "ionic_permittivity": null, "refractive_index": 1.81, "principal_refractive_indices": [1.622, 1.813, 1.966], "birefringence": 0.343, "reflectance_below_the_gap": 0.082, "electronic_polarisability_Å3_per_formula_unit": 28.9, "static_permittivity_tensor": null, "electronic_permittivity_tensor": [[3.86, 0, 0], [0, 3.29, 0], [0, 0, 2.63]], "born_charges_e": [{"site": "N", "mean": -0.82, "tensor": [[-1.44, 0, 0], [0, -0.55, 0], [0, 0, -0.47]]}, {"site": "H1", "mean": 0.16, "tensor": [[0.09, -0.02, 0], [-0.01, 0.16, 0], [0, 0, 0.23]]}, {"site": "H2", "mean": 0.11, "tensor": [[0.13, 0.05, 0], [0.08, 0.03, 0], [0, 0, 0.17]]}, {"site": "Cd", "mean": 2.58, "tensor": [[2.89, 0, 0], [0, 2.15, 0], [0, 0, 2.69]]}, {"site": "C1", "mean": 0.28, "tensor": [[0.6, 0, 0], [0, 0.2, 0], [0, 0, 0.03]]}, {"site": "C2", "mean": -0.28, "tensor": [[-0.65, 0.09, 0], [0.42, -0.08, 0], [0, 0, -0.12]]}, {"site": "C3", "mean": 0.26, "tensor": [[0.58, 0.16, 0], [-0.42, 0.2, 0], [0, 0, 0]]}, {"site": "Br", "mean": -1.24, "tensor": [[-0.9, 0, 0], [0, -1.34, 0], [0, 0, -1.48]]}], "infrared_active_frequencies_cm-1": [59, 89, 94, 111, 146, 153, 183, 238, 456, 641, 693, 745, 804, 967, 1028, 1061, 1099, 1158, 1239, 1304, 1372, 1442, 1518, 1569, 1640, 3173, 3174, 3191, 3204], "permittivity_that_each_adds": null, "other_optical_frequencies_cm-1": [-63, -52, 64, 75, 84, 126, 144, 250, 368, 374, 382, 437, 558, 668, 739, 786, 842, 855, 856, 964, 977, 983, 1035, 1120, 1128, 1284, 1308, 1317, 1375, 1467, 1556, 1600, 1643, 3173, 3175, 3190, 3204], "highest_polar_longitudinal_frequency_cm-1": 3205}, "structure": {"cell": {"a": 11.742, "b": 12.521, "c": 3.831}, "sites": [["N", "4g", 0.1985, 0, 0], ["H", "8p", 0.084, 0.3275, 0], ["H", "8p", 0.2064, 0.1639, 0], ["Cd", "2a", 0, 0, 0], ["C", "4g", 0.4371, 0, 0], ["C", "8p", 0.1252, 0.4048, 0], ["C", "8p", 0.2429, 0.4085, 0], ["Br", "4j", 0, 0.1617, 0.5]], "relaxed_in": "r²SCAN+rVV10", "starting_structure": "a measured one from the Crystallography Open Database"}, "ground_state": {"method": "r²SCAN+rVV10", "program": "dft", "energy_above_hull_meV_per_atom": 193, "magnetic_order": "none"}, "notes_on_the_results": {"notes": ["Light that passes straight through the layers has indices of 1.622 and 1.966, which differ by 0.343.", "The static permittivity is too unsure to count as a result. A vibration at Γ is imaginary, at 63i cm⁻¹, so in r²SCAN+rVV10 the crystal would distort, unless zero-point motion or heat holds it. The ions' response holds only at a minimum. Moving the atoms along the vibration at 63i cm⁻¹ would lower the space group to C222. As calculated, the static permittivity would be 5.16 along a, 4.00 along b and 4.73 along c, with a mean of 4.63.", "The lowest optical vibration's kinetic energy is 76% C and 24% H, and the highest one's 92% H.", "By site, the lowest vibration's kinetic energy is 41% C2, 35% C3 and 14% H1.", "The structure's symmetry forbids piezoelectricity."]}, "run_times": {"this_property": ["r²SCAN+rVV10 finite-difference Γ-point phonons with their ground state (23 atoms, 64 k-points): 77 s on 16 vCPUs (AMD EPYC).", "r²SCAN DFPT permittivity and Born charges with their ground state (23 atoms, 64 k-points, further k-points of its own for the field's response): 17 s on 16 vCPUs (AMD EPYC).", "Together these used 25 vCPU-minutes."]}}